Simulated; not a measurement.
{"formula": "MgAl10O16", "space_group": "R3m", "property": "relaxed structure and formation energy", "method": {"name": "r²SCAN", "program": "dft", "known_error": "On oxides and halides in our tests, it missed measured formation enthalpies by 0.07 eV per atom and volumes by 1% on average. Its competing phases and elements may have used one too. Put on one zero, their energies agreed within 0.13 meV per atom in nine of ten, but about one magnetic run in fifty ended in another state."}, "notes": ["A learned potential took the relaxation's first steps, and DFT finished it. No distortion of lower symmetry was looked for, except any that an order of spins or orbitals brings, so the crystal may be unstable against one.", "The hull is built from a list of measured and predicted phases of these elements, in the same method. Most of those were relaxed by a learned potential and then loosely by DFT, which in a few left the potential's cell as it was.", "A label such as Al1 counts that element's sites, in the structure's order.", "The formation energy is relative to hcp Mg, fcc Al and O₂ molecules.", "Our list of phases has no other structure of this formula, so none was compared.", "The relaxed crystal is itself among the listed phases, one from the Materials Project.", "The gap in r²SCAN is typically 20 to 30% too narrow, by our tests."], "caution": "Some of these results are doubtful; see the notes after them.", "values": {"formation_energy_eV_per_atom": -3.265, "energy_above_hull_meV_per_atom": 30, "cohesive_energy_eV_per_atom": 6.34, "band_gap_eV": 5.54, "density_g_per_cm3": 3.64, "volume_Å3_per_atom": 9.29, "magnetic_order": "none", "dimensions_of_bonding": 3, "is_polar": true, "nearest_neighbours_Å": {"Al–O": 1.75, "Mg–O": 1.92}, "neighbours": {"Mg": "4 O (3 at 1.92 and 1 at 1.97 Å) [MgO₄ tetrahedron]", "Al1": "4 O (3 at 1.76 and 1 at 1.86 Å) [AlO₄ tetrahedron]", "Al2 and Al6": "6 O at 1.84 to 1.99 Å [AlO₆ octahedron, angles 81 to 99°]", "Al3": "4 O (3 at 1.75 and 1 at 1.78 Å) [AlO₄ tetrahedron]", "Al4": "4 O (1 at 1.81 and 3 at 1.84 Å) [AlO₄ tetrahedron]", "Al5": "6 O at 1.84 to 2.01 Å [AlO₆ octahedron, angles 81 to 101°]", "O1 and O2": "4 Al at 1.78 to 1.94 Å", "O3 and O5": "4 Al at 1.81 to 2.01 Å", "O4 and O8": "3 Al at 1.84 to 1.92 Å and 1 Mg at 1.92 to 1.97 Å", "O6 and O7": "3 Al at 1.75 to 1.85 Å"}, "shortest_distances_of_other_pairs_Å": {"Al–Al": 2.74, "Mg–Al": 3.21}, "lowest_mixture_of_other_formulas": [{"formula": "Al2O3", "space_group": "R-3c", "share_of_atoms": 0.741, "formation_energy_eV_per_atom": -3.308, "structure_is_from": "the Materials Project"}, {"formula": "MgAl2O4", "space_group": "Fd-3m", "share_of_atoms": 0.259, "formation_energy_eV_per_atom": -3.254, "structure_is_from": "the Materials Project"}], "energy_above_that_mixture_meV_per_atom": 30}, "structure": {"cell": {"a": 5.659, "c": 27.115}, "sites": [["Mg", "3a", 0, 0, 0.0002], ["Al", "3a", 0, 0, 0.1186], ["Al", "3a", 0, 0, 0.3121], ["Al", "3a", 0, 0, 0.5], ["Al", "3a", 0, 0, 0.6207], ["Al", "9b", 0.1613, 0.8387, 0.8894], ["Al", "9b", 0.168, 0.832, 0.3964], ["O", "3a", 0, 0, 0.1873], ["O", "3a", 0, 0, 0.4343], ["O", "3a", 0, 0, 0.6873], ["O", "3a", 0, 0, 0.9275], ["O", "9b", 0.1542, 0.8458, 0.2675], ["O", "9b", 0.1654, 0.8346, 0.7625], ["O", "9b", 0.1659, 0.8341, 0.5236], ["O", "9b", 0.1871, 0.8129, 0.0214]], "relaxed_in": "r²SCAN", "before_relaxation": {"source": "a calculated one from the Materials Project", "space_group": "R3m", "cell": {"a": 5.719, "c": 27.383}, "sites": [["Mg", "3a", 0, 0, 0], ["Al", "3a", 0, 0, 0.1182], ["Al", "3a", 0, 0, 0.3122], ["Al", "3a", 0, 0, 0.5002], ["Al", "3a", 0, 0, 0.6207], ["Al", "9b", 0.1613, 0.8387, 0.8892], ["Al", "9b", 0.1679, 0.8321, 0.3965], ["O", "3a", 0, 0, 0.187], ["O", "3a", 0, 0, 0.4346], ["O", "3a", 0, 0, 0.6874], ["O", "3a", 0, 0, 0.9273], ["O", "9b", 0.1542, 0.8458, 0.2675], ["O", "9b", 0.1652, 0.8348, 0.7625], ["O", "9b", 0.1659, 0.8341, 0.5235], ["O", "9b", 0.187, 0.813, 0.0215]]}}, "notes_on_the_results": {"notes": ["Through its 4 O, Mg shares corners with 12 Al. Through its 4 to 6 O, each Al shares edges with 0 to 6 Al, and corners with 0 to 3 Mg and 3 to 12 Al (Al–O–Al 120 to 127°).", "No moments survive from a start with parallel spins.", "Whether the band gap is direct is left open, since the calculated cell is nearly 2 copies of a smaller one, whose bands it folds together."]}, "run_times": {"relaxation_and_ground_state": ["The learned potential PET-MAD, first guess at the structure, which DFT may not use (27 atoms): 24 s on 4 vCPUs (AMD EPYC).", "r²SCAN single point (27 atoms, 32 k-points, spin-polarised): 13 s on 4 vCPUs (AMD EPYC).", "r²SCAN single point (27 atoms, 196 k-points): 5 s on 16 vCPUs (AMD EPYC).", "r²SCAN relaxation (27 atoms, 32 k-points, 5 steps): 13 s on 4 vCPUs (AMD EPYC).", "r²SCAN single point with band energies (27 atoms, 32 k-points, bands at 47 k-points): 9 s on 16 vCPUs (AMD EPYC).", "r²SCAN single point with band energies, 2 runs (27 atoms, 32 k-points): 11 s (bands at 20 k-points) and 11 s (bands at 19 k-points) on 4 vCPUs (AMD EPYC).", "Together these used 8.5 vCPU-minutes."]}}